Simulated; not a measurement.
{"formula": "SnAsSe3", "space_group": "P6_3mc", "property": "orbital make-up of the electronic states", "method": {"name": "r²SCAN+rVV10, with Löwdin's projections of the states", "program": "our DFT code", "known_error": "In our tests on 61 crystals, our DFT code and VASP agreed within 0.05 eV on a centre and 1 point on a share nine times in ten, but another choice of orbitals often changes a share by 10 to 60% of itself, and typically moves a centre by 0.1 eV, or by 0.3 for an early metal's d and 0.7 for a metal's p."}, "notes": ["Our DFT code projects the states on free atoms' orbitals, made orthogonal by Löwdin's method, and our own script averages over energy, so counts and shares are approximate.", "A shell's centre is the mean energy of the middle 80% of its filled states, over all its element's atoms, and its marks are the means around their 10% and 90% points. Its count includes its share of the bonds, so a formally empty shell has one too.", "Energies are from the Fermi level, and states are counted down to −17 eV. A shell may have gaps between its marks, so its centre is a mean and needn't be a level. Weight in a distant band can pull a mark far out, and the centre too.", "Densities of states are of both spins, and are converged to about 5%, except beside narrow peaks and in dips. Those at the Fermi level are averaged over about 0.1 eV, so beside a steep edge they take in its tail.", "The rest of the states lies in shells that aren't named, such as most elements' outer s, or in no orbital, as between the atoms.", "These states are calculated without spin–orbit coupling, which would split Se 4p and Sn 5p."], "values": {"filled_shells": {"Sn 5s": {"electrons_per_atom": 1.6, "centre_eV": -6.77, "lower_mark_eV": -11.4, "upper_mark_eV": -0.6}, "Sn 5p": {"electrons_per_atom": 2.0, "centre_eV": null, "lower_mark_eV": null, "upper_mark_eV": -2.2}, "As 4s": {"electrons_per_atom": 1.9, "centre_eV": -10.71, "lower_mark_eV": -14.8, "upper_mark_eV": -2.5}, "As 4p": {"electrons_per_atom": 2.7, "centre_eV": null, "lower_mark_eV": null, "upper_mark_eV": -2.4}, "Se 4p": {"electrons_per_atom": 4.3, "centre_eV": -3.26, "lower_mark_eV": -6.7, "upper_mark_eV": -1.2}}, "states_at_the_fermi_level_per_eV_per_atom": 0.51, "mean_states_per_eV_per_atom_in_ranges_from_the_fermi_level": {"−1.5 to 0 eV": 0.33, "−0.3 to 0 eV": 0.51, "0 to 0.3 eV": 0.44, "0 to 1.5 eV": 0.22}, "shares_at_the_fermi_level_percent": {"Se 4p": 59, "Sn 5s": 22, "As 4p": 8, "Sn 5p": 4, "As 4s": 3, "the rest": 4}, "states_at_the_fermi_level_per_eV_per_atom_of_its_element": {"Sn 5s": 0.56, "Sn 5p": 0.11, "As 4s": 0.073, "As 4p": 0.2, "Se 4p": 0.5}}, "structure": {"cell": {"a": 3.86, "c": 18.965}, "sites": [["Sn", "2a", 0, 0, 0], ["As", "2b", "1/3", "2/3", 0.1916], ["Se", "2a", 0, 0, 0.2663], ["Se", "2b", "1/3", "2/3", 0.6], ["Se", "2b", "1/3", "2/3", 0.9182]], "relaxed_in": "r²SCAN+rVV10", "starting_structure": "a calculated one from the Alexandria database"}, "ground_state": {"method": "r²SCAN+rVV10", "program": "our DFT code", "energy_above_hull_meV_per_atom": 81, "magnetic_order": "none"}, "notes_on_the_results": {"notes": ["Part of Sn 5p lies far down, among the s bands, which pull its lower mark down to −13.8 eV, and can pull its centre too, which comes out at −5.39 eV, so neither is given as a value.", "Part of As 4p lies far down, among the s bands, which pull its lower mark down to −11.1 eV, and can pull its centre too, which comes out at −4.75 eV, so neither is given as a value.", "Within 1.5 eV of the Fermi level the density of states, per eV and atom and averaged over about 0.1 eV, is highest (0.73) at the lower end of that range. Unaveraged, it is under 0.002, as in a gap or a very light band, from about +0.63 to +0.88 eV."]}, "run_times": {"this_property": ["Our DFT code, r²SCAN+rVV10 single point with density of states (10 atoms, 363 k-points, 1,600-point k-mesh for the density of states): 37 s on 16 vCPUs (AMD EPYC)."]}}